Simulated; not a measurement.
{"formula": "C24H26N4O14", "space_group": "P-1", "property": "effective masses", "method": {"name": "r²SCAN+rVV10 without spin–orbit coupling or phonons, as the bare bands' conductivity masses, averaged over each edge's carriers at 300 K", "program": "The DFT code and BoltzTraP2 26.3.1"}, "notes": ["A carrier's mass is the harmonic mean over directions.", "The distance to the next band is the least at one k-point, among the states within 0.1 eV of the edge.", "A density-of-states mass gives the effective density of states at 300 K, and can lie under the conductivity mass where a band isn't parabolic.", "Values are capped at 50 mₑ. A heavier mass is only rough, and the interpolation's noise can make it far too light.", "Coordinates of k are in the reciprocal axes of the conventional cell.", "The remaining notes are on the crystal's structure and ground state.", "In a crystal of molecules, the gap in r²SCAN+rVV10 was typically 35 to 45% narrower than by G₀W₀ in our tests."], "caution": "Some of these results are doubtful; see the notes after them.", "values": {"electron_mass_mₑ": 11, "electron_masses_by_direction_mₑ": {"at 7° from b": 4.5, "at 18° from c": 30, "at 18° from the normal to the bc plane": "over 50"}, "electron_density_of_states_mass_mₑ": 9.8, "effective_density_of_conduction_states_at_300_K_per_cm3": 7.6e+20, "conduction_bottom_at": "zone-boundary point k = (0.5, 0, 0.5)", "distance_to_the_next_conduction_band_eV": 0.01, "hole_mass_mₑ": "over 50", "hole_masses_by_direction_mₑ": {"at 18° from b": 39, "at 18° from the normal to the bc plane": "over 50", "at 8° from c": "over 50"}, "hole_density_of_states_mass_mₑ": 13, "effective_density_of_valence_states_at_300_K_per_cm3": 1.1e+21, "valence_top_at": "zone-boundary point k = (0.5, 0.5, 0)", "distance_to_the_next_valence_band_eV": 0.02}, "structure": {"cell": {"a": 7.717, "b": 8.16, "c": 10.713, "alpha": 92.61, "beta": 70.8, "gamma": 83.03}, "sites": [["C", "2i", 0.0602, 0.174, 0.1153], ["C", "2i", 0.04, 0.1207, 0.7921], ["C", "2i", 0.0651, 0.1435, 0.4618], ["C", "2i", 0.1261, 0.8643, 0.4916], ["C", "2i", 0.145, 0.9026, 0.1716], ["C", "2i", 0.125, 0.8506, 0.8499], ["C", "2i", 0.1403, 0.2993, 0.4195], ["C", "2i", 0.1944, 0.0526, 0.1276], ["C", "2i", 0.1794, -0.0013, 0.7988], ["C", "2i", 0.2672, 0.7158, 0.4763], ["C", "2i", 0.2618, 0.7213, 0.8742], ["C", "2i", 0.3813, 0.0213, 0.7518], ["H", "2i", 0.0752, 0.358, 0.3534], ["H", "2i", 0.0978, 0.2907, 0.0786], ["H", "2i", 0.2354, 0.6503, 0.5661], ["H", "2i", 0.247, 0.8043, 0.1798], ["H", "2i", 0.2897, 0.276, 0.369], ["H", "2i", 0.1106, 0.3886, 0.5058], ["H", "2i", 0.2828, 0.5111, 0.9491], ["H", "2i", 0.3371, 0.0732, 0.1031], ["H", "2i", 0.2679, 0.6282, 0.3955], ["H", "2i", 0.4049, 0.7508, 0.4539], ["H", "2i", 0.4197, 0.2645, 0.9205], ["H", "2i", 0.3938, 0.0224, 0.4029], ["H", "2i", 0.4544, 0.3557, 0.0421], ["O", "2i", 0.043, 0.6096, 0.2464], ["O", "2i", 0.1857, 0.5978, 0.9331], ["O", "2i", 0.2494, 0.297, 0.6954], ["O", "2i", 0.4176, 0.3728, 0.9643], ["O", "2i", 0.4267, 0.7346, 0.8457], ["O", "2i", 0.453, 0.0893, 0.8221], ["O", "2i", 0.4657, 0.9591, 0.6302], ["N", "2i", 0.0855, 0.2807, 0.744], ["N", "2i", 0.1852, 0.008, 0.4555]], "relaxed_in": "r²SCAN+rVV10", "starting_structure": "a measured one from the Crystallography Open Database"}, "ground_state": {"method": "r²SCAN+rVV10", "program": "dft", "energy_above_hull_meV_per_atom": 277, "magnetic_order": "none"}, "notes_on_the_results": {"notes": ["Electrons, whose edge lies at the zone-boundary point k = (0.5, 0, 0.5): 4.51 mₑ at 7° from b, 30.3 at 18° from c and 64 at 18° from the normal to the bc plane, with a harmonic mean of 11.1. Their density-of-states mass, with all bands and valleys, is 9.76 mₑ. At the edge's own wavevector, the next band lies 0.07 eV higher. Among the states within 0.1 eV of the edge, that vertical distance falls to about 0.01 eV.", "Holes, whose edge lies at the zone-boundary point k = (0.5, 0.5, 0): 39.0 mₑ at 18° from b, 52 at 18° from the normal to the bc plane and 140 at 8° from c, with a harmonic mean of 58. Their density-of-states mass, with all bands and valleys, is 12.7 mₑ. At the edge's own wavevector, the next band lies 0.08 eV lower. Among the states within 0.1 eV of the edge, that vertical distance falls to about 0.02 eV.", "HSE06 puts the valence top at zone-boundary point k = (0, 0.5, 0), so the holes' masses may differ from these.", "The remaining notes are on the crystal's structure and ground state.", "Its volume ends 9% smaller than in the measured structure from which it began. The calculation leaves out thermal and zero-point expansion."], "on_the_method": {"known_error": "We have no test on crystals of molecules or on bands as narrow as its electrons' and holes', whose masses depend strongly on the functional, and whose real carriers often hop as small polarons."}}, "run_times": {"this_property": ["r²SCAN+rVV10 single point with band energies, 5 runs (68 atoms, 18 k-points): from 10 s (bands at 1 k-point) to 94 s (bands at 320 k-points) on 16 vCPUs (Intel Xeon), summing to 4.8 min.", "BoltzTraP2, band interpolation and Boltzmann transport (68 atoms, 8 bands, 302 irreducible k-points): 3 s on 4 vCPUs (AMD EPYC).", "Together these used 77 vCPU-minutes."]}}